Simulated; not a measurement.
{"formula": "Li2CeAgBi2", "space_group": "P-3m1", "property": "magnetic ground state among collinear orders", "method": {"name": "r²SCAN", "program": "dft", "known_error": "On compounds of Ce, Yb and the actinides in our tests, it told rightly whether a magnet has a net moment or is an antiferromagnet in 29 of 41, and gave moments to 30 of 43 that have no magnetic order. Its competing phases and elements may have used any of our builds. Put on one zero, their energies agreed within 0.13 meV per atom in nine of ten, but about one magnetic run in fifty ended in another state."}, "notes": ["The moments are spins alone, and a site's is that within a sphere whose radius is about 0.4 of its atom's shortest bond.", "r²SCAN leaves the 4f electron of trivalent Ce at the Fermi level, which can make an insulator a metal. A partly filled 4f shell has several states in r²SCAN, and a calculation can end in one that is up to 0.1 eV per atom above the lowest.", "The ground state leaves out spin–orbit coupling, which may narrow or close its gap.", "In our tests on intermetallic compounds and pnictides of trivalent Ce, HSE06 narrowed the gap in over a third, and widened it in most others. So the gap in r²SCAN can be too wide as well as too narrow.", "The nearest spins form triangles, whose three spins can't all be opposed. So a non-collinear order, which this search leaves out, may be lower.", "The moment on Ce is the spin alone, without the orbital moment, which opposes the spin and is usually larger."], "caution": "Some of these results are doubtful; see the notes after them.", "values": {"magnetic_order": "antiferromagnetic", "kind_of_order_is_decided_in_this_method": true, "net_moment_μB_per_formula_unit": 0.0, "site_moments_μB": {"Ce": [1.08, -1.08]}, "list_of_orders": [{"order": "the ground state's order (spins opposed in 2/3 of the Ce–Ce pairs at 4.72 Å and none at 7.46 Å)", "energy_meV_per_magnetic_atom": -4.3}, {"order": "spins opposed in 2/3 of the Ce–Ce pairs at 4.72 Å and all at 7.46 Å", "energy_meV_per_magnetic_atom": -3.6}, {"order": "spins opposed in 1/3 of the Ce–Ce pairs at 4.72 Å and half at 7.46 Å", "energy_meV_per_magnetic_atom": -2.9}, {"order": "parallel spins", "energy_meV_per_magnetic_atom": 0}]}, "structure": {"cell": {"a": 4.723, "c": 7.458}, "sites": [["Li", "2d", "1/3", "2/3", 0.3636], ["Ce", "1a", 0, 0, 0], ["Ag", "1b", 0, 0, 0.5], ["Bi", "2d", "1/3", "2/3", 0.7509]], "relaxed_in": "r²SCAN", "starting_structure": "a calculated one, made by putting other elements into a structure from the Materials Project or the Crystallography Open Database and relaxing it with the learned potential PET-OMat"}, "ground_state": {"method": "r²SCAN", "program": "dft", "energy_above_hull_meV_per_atom": 25}, "notes_on_the_results": {"notes": ["By their coarse meshes of k-points, the list's energies can be several meV off.", "Spins are opposed in 2/3 of the Ce–Ce pairs at 4.72 Å. The spins form alternating (100) layers, 4.1 Å apart.", "This is the lowest state found from six collinear starts. The list's distances and energies, per Ce, are from rougher runs with fewer k-points, on the structure relaxed from parallel spins. With the full k-points, and relaxed only where that promised a gain, this state lies 4.2 meV per Ce below parallel spins. Relaxing this order promised next to no gain, so its structure is the one to which the parallel start relaxed. The list leaves out further states, from +107 up.", "Its bands and formation energy have no values with spin–orbit coupling, since the further runs for that didn't find the crystal's gap again, even without the coupling.", "The sizes of their spin moments in μB with the coupling, and in brackets without it, are: Ce 1.08 (1.05)."]}}